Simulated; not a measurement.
{"formula": "Cd5Se4S", "space_group": "P3m1", "property": "refractive index and optical absorption", "method": {"name": "r²SCAN+rVV10 by independent particles, moved to HSE06's gap, without excitons, local fields, phonons or spin–orbit coupling", "program": "dft", "known_error": "In our tests on 54 crystals with direct gaps over 1.2 eV, it missed the refractive index measured below the gap by 3% on average, while Abbe numbers were about a quarter too high, and absorption near the edge was often only half the measured."}, "notes": ["The onsets share the error of HSE06's gap. In our tests on 150 semiconductors to which it gave 1 to 4 eV, HSE06 missed the measured gap by 0.3 eV on average, and was up to about 1 eV too narrow in ionic ones."], "caution": "Some of these results are doubtful; see the notes after them.", "values": {"refractive_index_at_long_wavelengths": 2.43, "electronic_permittivity": 5.93, "refractive_index_at_589_nm": 2.64, "refractive_index_at_589_nm_by_polarisation": {"across c": 2.62, "along c": 2.68}, "birefringence_at_long_wavelengths": 0.012, "birefringence_at_589_nm": 0.059, "abbe_number": null, "onset_of_direct_absorption_at_1_per_μm_eV": 1.66, "onset_above_band_gap_eV": 0.09, "onset_of_direct_absorption_at_10_per_μm_eV": 3.16, "direct_absorption_at_589_nm_per_μm": 4.8, "efficiency_of_an_ideal_solar_cell_0.5_μm_thick_by_direct_absorption_percent": 27.9}, "structure": {"cell": {"a": 4.281, "c": 34.916}, "sites": [["Cd", "1a", 0, 0, 0], ["Cd", "1a", 0, 0, 0.1952], ["Cd", "1a", 0, 0, 0.3902], ["Cd", "1a", 0, 0, 0.5934], ["Cd", "1a", 0, 0, 0.7966], ["Cd", "1b", "1/3", "2/3", 0.0934], ["Cd", "1b", "1/3", "2/3", 0.2885], ["Cd", "1b", "1/3", "2/3", 0.4918], ["Cd", "1b", "1/3", "2/3", 0.695], ["Cd", "1b", "1/3", "2/3", 0.8983], ["Se", "1a", 0, 0, 0.1193], ["Se", "1a", 0, 0, 0.3145], ["Se", "1a", 0, 0, 0.5177], ["Se", "1a", 0, 0, 0.7209], ["Se", "1a", 0, 0, 0.9241], ["Se", "1b", "1/3", "2/3", 0.4161], ["Se", "1b", "1/3", "2/3", 0.6193], ["Se", "1b", "1/3", "2/3", 0.8225], ["S", "1b", "1/3", "2/3", 0.0207], ["S", "1b", "1/3", "2/3", 0.2159]], "relaxed_in": "r²SCAN+rVV10", "starting_structure": "a calculated one from the Alexandria database"}, "ground_state": {"method": "r²SCAN+rVV10", "program": "dft", "energy_above_hull_meV_per_atom": 5, "magnetic_order": "none"}, "notes_on_the_results": {"notes": ["Every transition is moved up by 0.51 eV, which makes the least direct gap 1.57 eV, as in HSE06. That is also its band gap.", "The transition across r²SCAN+rVV10's least direct gap, at Γ, is allowed: its Kane energy 2|p|²/m is 3.89 eV, as a mean over polarisations (5.8 across c and 0.00 along c). That is summed over the 2 transitions within about 0.03 eV of the lowest.", "Some polarisation reaches 1 per μm at 1.61 eV, and at 1.75 eV all of them do, a spread of 0.14 eV. By axis, it is first reached at 1.61 eV across c and 1.75 eV along c.", "Up to 9 eV, the mean ε₂, smoothed, has peaks of 7.7 at 5.3 eV, 8.9 at 7.2 eV and 7.0 at 8.3 eV.", "Light of 589 nm lies above the direct gap, so the index there is the real part of a complex one, which we haven't tested and which can change fast with the wavelength. The mean index doesn't rise from 656 nm to 486, where it is 2.68 and 2.62, so it has no Abbe number.", "Sunlight (AM1.5G) offers 26.5 mA/cm² above the band gap of 1.57 eV, of which a film 500 nm thick on a mirror, with no reflection at its front, absorbs 23.9. With only the radiative loss of a perfect absorber with that gap, a film's efficiency would be 27.9%.", "Spin–orbit coupling, which is left out, narrows the least direct gap by 0.13 eV, and may move the onsets by as much.", "The remaining notes are on the crystal's structure and ground state.", "At its size, the gap in r²SCAN+rVV10 is typically 20 to 40% too narrow, by our tests, and can be under half the real one."]}, "run_times": {"this_property": ["HSE06 single point with band energies (20 atoms, 49 k-points, bands at 1 k-point): 77 s on 32 vCPUs (AMD EPYC).", "r²SCAN+rVV10 single point with independent-particle optics, 2 runs (20 atoms, 49 k-points): 69 s (1 k-point for the optics, 31 empty bands) and 22 min (99 empty bands) on 4 vCPUs (AMD EPYC).", "Together these used 2.2 vCPU-hours."]}}